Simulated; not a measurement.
{"formula": "K2Mg3GeAs4", "space_group": "C222", "property": "effective masses", "method": {"name": "r²SCAN+rVV10 without spin–orbit coupling or phonons, as the bare bands' conductivity masses, averaged over each edge's carriers at 300 K", "program": "The DFT code and BoltzTraP2 26.3.1", "known_error": "In our tests against HSE06 with spin–orbit coupling, r²SCAN's mean masses were 8% off for the electrons of 12 semiconductors and 13% off for the holes of nine, which were mostly too light."}, "notes": ["A carrier's mass is the harmonic mean over directions.", "The distance to the next band is the least at one k-point, among the states within 0.1 eV of the edge.", "Coordinates of k are in the reciprocal axes of the conventional cell."], "caution": "The crystal's structure or ground state is in some doubt; see the notes after the results.", "values": {"electron_mass_mₑ": 0.4, "electron_masses_by_direction_mₑ": {"along c": 0.3, "along a": 0.3, "along b": 1.2}, "electron_density_of_states_mass_mₑ": 0.72, "effective_density_of_conduction_states_at_300_K_per_cm3": 1.5e+19, "conduction_bottom_at": "near k = (0.52, 0.01, 0.5)", "distance_to_the_next_conduction_band_eV": 1.22, "hole_mass_mₑ": 0.63, "hole_masses_by_direction_mₑ": {"along b": 0.37, "along a": 0.93, "along c": 1.1}, "hole_density_of_states_mass_mₑ": 1.3, "effective_density_of_valence_states_at_300_K_per_cm3": 3.8e+19, "valence_top_at": "near k = (0, 0, 0.37)", "distance_to_the_next_valence_band_eV": 0.16}, "structure": {"cell": {"a": 6.053, "b": 14.093, "c": 6.058}, "sites": [["K", "4k", 0.25, 0.25, 0.2609], ["Mg", "2a", 0, 0, 0], ["Mg", "2b", 0, 0.5, 0], ["Mg", "2c", 0.5, 0, 0.5], ["Ge", "2d", 0, 0, 0.5], ["As", "8l", 0.2332, 0.1077, 0.7337]], "relaxed_in": "r²SCAN+rVV10", "starting_structure": "a calculated one, made by putting other elements into a structure from the Materials Project or the Crystallography Open Database and relaxing it with the learned potential PET-OMat"}, "ground_state": {"method": "r²SCAN+rVV10", "program": "dft", "energy_above_hull_meV_per_atom": 37, "magnetic_order": "none"}, "notes_on_the_results": {"notes": ["The remaining notes are on the crystal's structure and ground state.", "The crystal lies 37 meV per atom above another structure of this formula, one from our own calculations in space group P-1.", "At its size, the gap in r²SCAN+rVV10 is typically 20 to 40% too narrow, by our tests, and can be under half the real one."]}, "run_times": {"this_property": ["r²SCAN+rVV10 single point with band energies, 6 runs (10 atoms, 96 k-points): from 8 s (bands at 42 k-points) to 55 s (bands at 320 k-points) on 16 vCPUs (Intel Xeon), summing to 2.9 min.", "r²SCAN+rVV10 single point with band energies (10 atoms, 96 k-points, bands at 2 k-points): 17 s on 4 vCPUs (Intel Xeon).", "BoltzTraP2, band interpolation and Boltzmann transport (10 atoms, 4 bands, 767 irreducible k-points): 26 s on 4 vCPUs (AMD EPYC).", "Together these used 49 vCPU-minutes."]}}